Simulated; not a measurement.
{"formula": "Pb2HgCl6", "space_group": "Pnnm", "property": "orbital make-up of the electronic states", "method": {"name": "r²SCAN+rVV10, with Löwdin's projections of the states", "program": "our DFT code", "known_error": "In our tests on 61 crystals, our DFT code and VASP agreed within 0.05 eV on a centre and 1 point on a share nine times in ten, but another choice of orbitals often changes a share by 10 to 60% of itself, and typically moves a centre by 0.1 eV, or by 0.3 for an early metal's d and 0.7 for a metal's p."}, "notes": ["Our DFT code projects the states on free atoms' orbitals, made orthogonal by Löwdin's method, and our own script averages over energy, so counts and shares are approximate.", "A shell's centre is the mean energy of the middle 80% of its filled states, over all its element's atoms, and its marks are the means around their 10% and 90% points. Its count includes its share of the bonds, so a formally empty shell has one too.", "Energies are from the valence-band top, and states are counted down to −17 eV. A shell may have gaps between its marks, so its centre is a mean and needn't be a level. Weight in a distant band can pull a mark far out, and the centre too.", "The shares of the highest filled and the lowest empty state are means over any states that are degenerate with them. Those within 0.3 eV can differ, since a flatter band nearby can outweigh that state.", "These states are calculated without spin–orbit coupling, which would split Hg 5d and Pb 6p.", "The remaining notes are on the crystal's structure and ground state.", "Without spin–orbit coupling, the gap in r²SCAN+rVV10 of a halide of Tl or Pb is typically about 10% too narrow.", "With spin–orbit coupling a gap in r²SCAN+rVV10 is usually too narrow, so it needn't be nearer the real one than the gap without."], "caution": "Some of these results are doubtful; see the notes after them.", "structure": {"cell": {"a": 6.306, "b": 7.112, "c": 12.23}, "sites": [["Pb", "4e", 0, 0, 0.1779], ["Hg", "2c", 0, 0.5, 0], ["Cl", "4g", 0.2292, 0.1951, 0], ["Cl", "8h", 0.2502, 0.1649, 0.3454]], "relaxed_in": "r²SCAN+rVV10", "starting_structure": "a calculated one from the Alexandria database"}, "values": {"filled_shells": {"Pb 6s": {"electrons_per_atom": 2.0, "centre_eV": -6.0, "lower_mark_eV": -7.9, "upper_mark_eV": -0.4}, "Pb 6p": {"electrons_per_atom": 1.2, "centre_eV": null, "lower_mark_eV": null, "upper_mark_eV": -1.8}, "Hg 5d": {"electrons_per_atom": 10.0, "centre_eV": -5.52, "lower_mark_eV": -5.9, "upper_mark_eV": -3.8}, "Cl 3p": {"electrons_per_atom": 5.5, "centre_eV": -1.97, "lower_mark_eV": -4.0, "upper_mark_eV": -0.7}}, "shares_within_0.3_eV_of_the_valence_band_top_percent": {"Cl 3p": 76, "Pb 6s": 20, "Hg 5d": 3, "Pb 6p": 1, "the rest": 1}, "shares_within_0.3_eV_of_the_conduction_band_bottom_percent": {"Cl 3p": 31, "Pb 6p": 9, "the rest": 59}, "shares_of_the_highest_filled_state_percent": {"Cl 3p": 74, "Pb 6s": 25, "the rest": 1}, "shares_of_the_lowest_empty_state_percent": {"Cl 3p": 29, "Pb 6p": 14, "the rest": 57}}, "ground_state": {"method": "r²SCAN+rVV10", "program": "our DFT code", "energy_above_hull_meV_per_atom": 74, "magnetic_order": "none"}, "notes_on_the_results": {"notes": ["Part of Pb 6p lies far down, among the s bands, which pull its lower mark down to −14.4 eV, and can pull its centre too, which comes out at −4.63 eV, so neither is given as a value.", "The rest of the states lies in shells that aren't named, such as most elements' outer s, or in no orbital, as between the atoms. At the conduction-band bottom it is so large that the named shells are a poor description. Most metals' empty p shells aren't projected on, so their neighbours' counts and shares take in part of that weight."]}, "run_times": {"this_property": ["Our DFT code, r²SCAN+rVV10 single point with density of states (18 atoms, 48 k-points, 360-point k-mesh for the density of states): 26 s on 16 vCPUs (AMD EPYC)."]}}